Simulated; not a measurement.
{"formula": "LaAsO4", "space_group": "P2_1/c", "property": "refractive index and optical absorption", "method": {"name": "r²SCAN by independent particles, moved to HSE06's gap, without excitons, local fields, phonons or spin–orbit coupling", "program": "dft", "known_error": "In our tests on 54 crystals with direct gaps over 1.2 eV, it missed the refractive index measured below the gap by 3% on average, while Abbe numbers were about a quarter too high, and absorption near the edge was often only half the measured."}, "notes": ["r²SCAN misplaces the f levels of La, so the transitions from or to them are unreliable.", "The onsets share the error of HSE06's gap. In our tests on 19 crystals other than halides to which it gave over 6 eV, HSE06 missed the measured gap, mostly an edge of absorption, by 0.65 eV on average, and was usually too narrow.", "The remaining notes are on the crystal's structure and ground state.", "The gap in r²SCAN is typically 20 to 30% too narrow, by our tests."], "values": {"refractive_index_at_long_wavelengths": 1.85, "electronic_permittivity": 3.42, "refractive_index_at_589_nm": 1.87, "refractive_index_at_589_nm_by_polarisation": {"along b": 1.85, "nearly perpendicular to the ab plane": 1.86, "at 5° from a": 1.9}, "birefringence_at_long_wavelengths": 0.046, "birefringence_at_589_nm": 0.048, "abbe_number": 52, "onset_of_direct_absorption_at_1_per_μm_eV": 6.7, "onset_above_band_gap_eV": 0.35, "onset_of_direct_absorption_at_10_per_μm_eV": 6.96, "direct_absorption_at_589_nm_per_μm": 0, "efficiency_of_an_ideal_solar_cell_0.5_μm_thick_by_direct_absorption_percent": 0.0}, "structure": {"cell": {"a": 6.777, "b": 7.234, "c": 8.448, "beta": 126.32}, "sites": [["La", "4e", 0.1829, 0.1544, 0.2823], ["As", "4e", 0.3094, 0.6632, 0.1958], ["O", "4e", 0.1067, 0.6597, 0.6103], ["O", "4e", 0.1791, 0.0019, 0.7471], ["O", "4e", 0.3416, 0.6086, 0.0174], ["O", "4e", 0.3986, 0.2142, 0.1195]], "relaxed_in": "r²SCAN", "starting_structure": "a calculated one from the Materials Project"}, "ground_state": {"method": "r²SCAN", "program": "dft", "energy_above_hull_meV_per_atom": 0, "magnetic_order": "none"}, "notes_on_the_results": {"notes": ["Every transition is moved up by 1.21 eV, which makes the least direct gap 6.47 eV, as in HSE06. The band gap in HSE06 is 6.35 eV, and without phonons nothing is absorbed between the two.", "The transition across r²SCAN's least direct gap, at Γ, is forbidden or nearly so: its Kane energy 2|p|²/m is under 0.01 eV. The first transition at that point whose mean Kane energy is 1 eV or more lies 0.07 eV higher.", "Some polarisation reaches 1 per μm at 6.56 eV, and at 6.81 eV all of them do, a spread of 0.25 eV. The first polarisation lies at 15° from c and the last at 8° from a, 77° apart.", "Up to 13 eV, the mean ε₂, smoothed, has peaks of 5.1 at 9.2 eV and 4.2 at 11.2 eV."]}, "run_times": {"this_property": ["HSE06 single point with band energies (24 atoms, 20 k-points, bands at 7 k-points): 30 s on 16 vCPUs (AMD EPYC).", "r²SCAN single point with independent-particle optics, 2 runs (24 atoms, 48 k-points): 41 s (1 k-point for the optics, 94 empty bands) and 15 min (120 empty bands) on 4 vCPUs (AMD EPYC).", "Together these used 70 vCPU-minutes."]}}